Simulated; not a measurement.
{"formula": "MgCd4Te5", "space_group": "R3m", "property": "lattice thermal conductivity", "of": {"temperature_K": 300}, "method": {"name": "the phonons' Boltzmann equation with three-phonon, four-phonon and isotope scattering, and wave-like tunnelling between branches, on forces from r²SCAN+rVV10", "program": "The DFT code, phono3py 4.13 and FourPhonon 1.3, with our own scripts for the force constants", "known_error": "In our test of r²SCAN near 300 K on 44 crystals that are bonded in three dimensions, it lay typically 13% above single crystals' measured values and 50% above polycrystals', and one in ten was off by a factor of 2."}, "notes": ["Mg and Cd are ordered here on sites with like surroundings, over which a real sample may mix them at random. The conductivity is the ordered model's. Scattering by disorder is left out, so the disordered alloy's may be several times lower, above all where it mixes unlike masses.", "The conductivity is a mean over directions, for the perfect lattice as it is at 0 K, whether or not that survives to this temperature.", "The force constants were fitted to the forces in 142 randomly displaced supercells, with Born charges found by perturbation theory with r²SCAN.", "The strongest bonds set the cubic forces' share, which says little of a loosely held atom.", "The carriers' medians are weighted by the heat that each mode carries, and that of the free path needn't be the product of the other two. These medians follow whichever modes still carry the heat, so more scattering can raise them.", "Branches are counted from the lowest at each wavevector.", "The phonons' mesh has 867 wavevectors, and a listed mode's share of the heat is that of all its equivalent wavevectors together. The modes nearest Γ also stand for the longer waves that the mesh misses, so their shares, and those of the lowest frequencies, depend on the mesh. The four-phonon rates are sampled at random, so the lifetime and share of a mode that is scattered mostly that way can be far off.", "Tunnelling between branches is in the conductivity, and is left out of the shares of the heat and of the medians.", "The grains' walls are taken to scatter every phonon. The values by axis within one grain have the bulk crystal's tunnelling.", "An element's sites are numbered in the order in which the structure lists them.", "Wavevectors q are in the reciprocal axes of the conventional cell.", "The values leave out spin–orbit coupling.", "The remaining notes are on the crystal's structure and ground state.", "The gap in r²SCAN+rVV10 is typically 20 to 30% too narrow, by our tests.", "With spin–orbit coupling a gap in r²SCAN+rVV10 is usually too narrow, so it needn't be nearer the real one than the gap without."], "structure": {"cell": {"a": 4.601, "c": 56.287}, "sites": [["Mg", "3a", 0, 0, 0], ["Cd", "3a", 0, 0, 0.1998], ["Cd", "3a", 0, 0, 0.3991], ["Cd", "3a", 0, 0, 0.6001], ["Cd", "3a", 0, 0, 0.7995], ["Te", "3a", 0, 0, 0.1496], ["Te", "3a", 0, 0, 0.3488], ["Te", "3a", 0, 0, 0.5499], ["Te", "3a", 0, 0, 0.7493], ["Te", "3a", 0, 0, 0.9504]], "relaxed_in": "r²SCAN+rVV10", "starting_structure": "a calculated one from the Alexandria database"}, "values": {"conductivity_W_per_m_K": 4.2, "conductivity_by_axis_W_per_m_K": {"a": 4.4, "b": 4.4, "c": 3.6}, "isotopically_pure_conductivity_W_per_m_K": 4.2, "conductivity_in_100_nm_grains_W_per_m_K": 2.0, "conductivity_by_axis_within_one_100_nm_grain_W_per_m_K": {"a": 2.3, "b": 2.3, "c": 1.4}, "frequency_below_which_heat_is_carried_in_100_nm_grains_cm-1": {"50%": 34, "90%": 84}, "percent_of_heat_by_the_lowest_three_branches_in_100_nm_grains": 37, "lattice_thermal_diffusivity_mm2_per_s": 3.6, "isochoric_heat_capacity_MJ_per_m3_K": 1.17, "heat_carriers": {"median_free_path_nm": 130, "median_speed_km_per_s": 1.6, "median_lifetime_ps": 80, "percent_of_heat_capacity_that_carries_half_the_heat": 0.86}, "frequency_below_which_heat_is_carried_cm-1": {"50%": 23, "90%": 59}, "percent_of_heat_by_frequency_cm-1": {"0 to 10": 11, "10 to 20": 31, "20 to 30": 24, "30 to 40": 11, "40 to 50": 9, "50 to 60": 5, "60 to 70": 2, "70 to 80": 1, "80 to 90": 2, "over 90": 4}, "percent_of_heat_by_branch": {"1": 19, "2": 22, "3": 15, "4": 5, "5": 7, "6": 3, "7 to 30": 29}, "modes_that_carry_the_most_heat": [{"branch": 3, "at": "q = (1/17, 0, 0)", "equivalent_wavevectors": 6, "frequency_cm-1": 17, "speed_km_per_s": 3.5, "lifetime_ps": 210, "percent_of_heat": 8.4}, {"branch": 2, "at": "q = (1/17, 0, 0)", "equivalent_wavevectors": 6, "frequency_cm-1": 8, "speed_km_per_s": 1.7, "lifetime_ps": 510, "percent_of_heat": 4.6}, {"branch": 1, "at": "q = (1/17, 0, 0)", "equivalent_wavevectors": 6, "frequency_cm-1": 7, "speed_km_per_s": 1.6, "lifetime_ps": 380, "percent_of_heat": 3.2}, {"branch": 5, "at": "q = (1/17, 0, 1)", "equivalent_wavevectors": 6, "frequency_cm-1": 25, "speed_km_per_s": 2.9, "lifetime_ps": 95, "percent_of_heat": 2.8}, {"branch": 5, "at": "q = (0, 0, 1)", "equivalent_wavevectors": 2, "frequency_cm-1": 22, "speed_km_per_s": 3.5, "lifetime_ps": 120, "percent_of_heat": 2.5}, {"branch": 2, "at": "q = (1/17, 1/17, 1)", "equivalent_wavevectors": 12, "frequency_cm-1": 17, "speed_km_per_s": 1.8, "lifetime_ps": 140, "percent_of_heat": 2.3}, {"branch": 2, "at": "q = (0, 1/17, 1)", "equivalent_wavevectors": 6, "frequency_cm-1": 15, "speed_km_per_s": 1.9, "lifetime_ps": 170, "percent_of_heat": 2.2}, {"branch": 1, "at": "q = (1/17, 1/17, 1)", "equivalent_wavevectors": 12, "frequency_cm-1": 16, "speed_km_per_s": 1.7, "lifetime_ps": 150, "percent_of_heat": 2.2}], "heat_capacity_weighted_anharmonic_linewidth_percent_of_frequency": 2.2, "cubic_forces_at_classical_thermal_displacements_percent_of_harmonic": 24, "four_phonon_percent_of_heat_carrying_phonons_scattering": 29, "tunnelling_percent_of_conductivity": 2}, "ground_state": {"method": "r²SCAN+rVV10", "program": "dft", "energy_above_hull_meV_per_atom": 1, "magnetic_order": "none"}, "notes_on_the_results": {"notes": ["The conductivity would be 54% higher without four-phonon scattering, and 1% lower in the relaxation-time approximation.", "Our own correction for the longest sound waves, which phono3py's mesh samples poorly, gives 13% of the conductivity.", "Tunnelling isn't calculated again for the mean values without four-phonon scattering, with one isotope of each element and in grains, but is held at 0.09 W/(m K).", "By the fitted force constants, the lowest optical mode at Γ is 20 cm⁻¹, moving the atoms mostly perpendicular to c, with 50% of its kinetic energy on Te (19% on Te4 and 16% on Te5) and 50% on Cd (19% on Cd2 and 16% on Cd3); and the lowest mode of the waves that double the cell, at q = (0, 0, 3/2), is 11 cm⁻¹, moving the atoms mostly perpendicular to c, with 52% of its kinetic energy on Te (20% on Te3 and 17% on Te1) and 48% on Cd (18% on Cd1 and 15% on Cd4). Under 40 cm⁻¹ the fit can be off by tens of cm⁻¹, and can hide a weak instability.", "A separate calculation of its harmonic spectrum, by frozen waves, found no imaginary mode at its own wavevectors."]}, "run_times": {"this_property": ["Drawing of randomly displaced supercells: 1 s on 4 vCPUs (Intel Xeon).", "r²SCAN+rVV10 single point, 142 runs: from 8 s (40 atoms, 4 k-points) to 74 s (50 atoms, 20 k-points) on 16 vCPUs, summing to 40 min.", "r²SCAN+rVV10 single point, 4 runs (30 atoms, 4 k-points): 20 to 22 s each on 4 vCPUs (AMD EPYC), summing to 84 s.", "r²SCAN DFPT permittivity and Born charges with their ground state (10 atoms, 100 k-points, further k-points of its own for the field's response): 88 s on 16 vCPUs (AMD EPYC).", "phono3py and FourPhonon, phonon Boltzmann transport with three-phonon scattering and randomly sampled four-phonon processes, after a fit of force constants to given forces (10 atoms, 867 three-phonon q-points): 3.3 min on 16 vCPUs (AMD EPYC).", "Together these used 12 vCPU-hours."]}}